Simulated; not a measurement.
{"formula": "ZrRh2Au", "space_group": "P4/mmm", "property": "Mössbauer parameters", "of": {"nucleus": "197Au"}, "method": {"name": "r²SCAN", "program": "dft", "known_error": "Those of linear gold(I) were 11 to 38% too small, and those of square-planar gold(III) up to 1.9 mm/s off, most of all where the measured one is near zero. These runs use the DFT code's usual PAW data, as the ground state did."}, "notes": ["The hyperfine field rests on the calculated magnetic order, leaves out its orbital and dipolar parts, which can be as large, and isn't given as a value. It has hardly been tested at this nucleus, and may be several times off.", "Spin–orbit coupling is left out, which can move the gradients at and beside Au. In our tests it moved some heavy elements' by next to nothing, and Bi's in Bi₂Se₃ by over half.", "The gradients are those of the magnetic state, whose order, uneven filling of the orbitals or slight distortion can give a site a gradient or an asymmetry that the structure's symmetry forbids.", "The line was fitted to shifts from −1.47 to +2.45 mm/s, so one outside that range may be further off."], "caution": "The crystal's structure or ground state is in some doubt; see the notes after the results.", "structure": {"cell": {"a": 4.094, "c": 3.814}, "sites": [["Zr", "1a", 0, 0, 0], ["Rh", "2e", 0, 0.5, 0.5], ["Au", "1c", 0.5, 0.5, 0]], "relaxed_in": "r²SCAN", "starting_structure": "a calculated one from the Alexandria database"}, "values": {"sites": {"Au": {"isomer_shift_mm_per_s": null, "quadrupole_splitting_mm_per_s": -0.88, "Vzz_1e21_V_per_m2": -8.25, "asymmetry": 0, "Vzz_axis": "along c", "contact_hyperfine_field_T": null}}}, "ground_state": {"method": "r²SCAN", "program": "dft", "energy_above_hull_meV_per_atom": 0, "magnetic_order": "ferromagnetic", "kind_of_order_is_decided_in_this_method": false}, "notes_on_the_results": {"notes": ["The parameters are for atoms at rest. Velocities are for the γ ray of 77.3 keV. The splitting has the sign of eQVzz, for the ground level's tabulated quadrupole moment Q of +547 mb (Stone, IAEA, INDC(NDS)-0833, 2021).", "At Au the isomer shift comes out as +3.59 mm/s.", "At Au the calculation gives a contact hyperfine field of −19.8 T, counted as positive along the crystal's net spin moment.", "By Löwdin's projections in the DFT code, Au's d orbitals hold 9.52 electrons, and dxy + dx²−y² − (dxz + dyz)/2 − dz² is −0.03, with z along the axis of Vzz. These counts move charge from anions to cations, so they compare only between sites with like neighbours, and to about 0.03 electron. A positive imbalance makes Vzz more positive, but uneven p orbitals, which aren't counted, often outweigh it.", "The isomer shift is against a source in Pt, from the density at the nucleus by a straight line that is fitted to the measured shifts of 12 sites. It misses those by nearly a fifth of their range, so the shift isn't given as a value.", "The remaining notes are on the crystal's structure and ground state.", "The magnetic order is undecided, since the lowest states are too close to rank with confidence. DFT often gives a metal weak moments that the real one lacks, so this one's may not be real."]}, "run_times": {"this_property": ["r²SCAN single point with electric field gradients (4 atoms, 15,162 k-points, spin-polarised): 72 s on 16 vCPUs (Intel Xeon).", "r²SCAN single point with electric field gradients on a coarser k-mesh as a check (4 atoms, 5,880 k-points, spin-polarised): 2.0 min on 4 vCPUs (Intel Xeon).", "r²SCAN single point (4 atoms, 3,072 k-points, spin-polarised): 60 s on 4 vCPUs (AMD EPYC).", "Together these used 31 vCPU-minutes."]}}